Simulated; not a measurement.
{"formula": "Zr5TaRu6", "space_group": "Immm", "property": "optical response and colour of a metal", "method": {"name": "r²SCAN", "program": "dft", "known_error": "In our tests on 21 metals, its reflectance near 633 nm missed the measured one by 4 percentage points in the median, but by 19 to 28 in copper, TiN and AuAl₂, and in an earlier test by 38 in VN."}, "notes": ["The spectrum is that of independent particles, without local fields or spin–orbit coupling. The free electrons' damping isn't calculated, but taken as 0.1 eV. The transitions between bands are smeared by 0.1 eV, and their lifetimes, which would smooth peaks and dips, are left out.", "A reflectance is a flat surface's at normal incidence, and the colour is that of its mirror reflection in daylight. They and ε are means over polarisations. The film is free-standing and has that mean ε, and the sunlight is AM1.5G. The sphere is far smaller than the wavelength, and a value for a range is a mean over photon energy. The dip is the lowest clear local minimum from 390 to 750 nm, and its place is only rough.", "The lowest plasmon is taken as the first energy at which ε₁ rises through zero with an ε₂ under 2, or under 5 if that zero is sharp. The strongest peak of energy loss can lie far higher. Over 8 eV ε₁ often grazes zero, so the plasmon can be many eV wide, and another zero could have counted. Its energy hasn't been tested against measurement."], "structure": {"cell": {"a": 4.581, "b": 6.48, "c": 13.746}, "sites": [["Zr", "2a", 0, 0, 0], ["Zr", "4i", 0, 0, 0.3347], ["Zr", "4j", 0.5, 0, 0.167], ["Ta", "2d", 0.5, 0, 0.5], ["Ru", "4h", 0, 0.2437, 0.5], ["Ru", "8l", 0, 0.2534, 0.1638]], "relaxed_in": "r²SCAN", "starting_structure": "a calculated one from the Alexandria database"}, "values": {"unscreened_plasma_energy_of_free_electrons_eV": 4.61, "least_unscreened_plasma_energy_over_polarisations_eV": 4.49, "polarisation_of_plasmon_and_onset": "none, as they are those of the mean ε", "lowest_plasmon_eV": 12.39, "interband_onset_eV": null, "reflectance_percent": {"450 nm": 50, "550 nm": 50, "633 nm": 53, "650 nm": 53}, "permittivity_at_633_nm": {"ε1": 5.6, "ε2": 23}, "dip_in_reflectance": {"wavelength_nm": 490, "reflectance_percent": 50}, "interband_ε2": {"0.5 eV": 45, "0.75 eV": 40, "1 eV": 28, "1.25 eV": 25, "1.5 eV": 23, "2 eV": 22, "3 eV": 21, "5 eV": 14}, "colour_CIELAB": {"L*": 76, "a*": 1, "b*": 0, "C*": 1}, "sunlight_absorbed_by_an_opaque_piece_percent": 44, "daylight_through_a_10_nm_film_percent": 21, "width_of_hyperbolic_range_eV": 0.0, "absorption_of_a_small_sphere_in_water_um2_per_um3": {"400 to 700 nm": 9.7, "700 to 1350 nm": 4.9}, "mean_interband_ε2_from_800_to_2500_nm": 32}, "ground_state": {"method": "r²SCAN", "program": "dft", "energy_above_hull_meV_per_atom": 12, "magnetic_order": "none"}, "notes_on_the_results": {"notes": ["The free electrons' plasma energy is 4.61 eV (4.6 along a, 4.7 along b and 4.5 along c). The mean ε₁ first rises through zero at 1.08 eV, but with an ε₂ of 28 that is too damped to count as a plasmon. The lowest zero that is sharp, or has little loss, is the plasmon at 12.39 eV.", "The mean ε₂ of the transitions between bands is already over 1 at 0.3 eV, the lowest energy that is looked at, so no onset is given. A clear window, in which it stays under 1 just above the plasmon, is looked for only where the plasmon lies under 5 eV.", "The absorption of a small sphere of it in water has no strong, clear peak between 0.5 and 5 eV, but rises to 37 μm² per μm³ by 5 eV. The sphere's plasmon needs ε₁ near −3.5 and a small ε₂."]}, "run_times": {"this_property": ["r²SCAN single point with independent-particle optics (12 atoms, 320 k-points, 160-point k-mesh for the optics, 207 bands, k·p interpolation between the k-points): 5.8 min on 4 vCPUs (AMD EPYC)."]}}